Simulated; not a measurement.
{"series": "Selective deposition: a layer of pyrrole on each surface", "what_changes": "the surface", "about": "These values are gathered from the members' own records, and the series may have further members that aren't given here. A pair of members is compared in the methods that have both. The methods disagree on it if two put it in opposite orders, each by more than any stated margin, and it's otherwise too close to tell if one is within that margin. Signs are counted likewise. A percentage is null where the mean size is within the margin. Agreement between methods doesn't show that they're right.", "quantities": [{"quantity": "the energy of adding the first molecule, in eV", "methods_and_checks": [{"for": ["amorphous Al₂O₃ with 7.2 OH per nm²", "amorphous HfO₂ with 6.7 OH per nm²", "amorphous SiO₂ with 4.1 OH per nm²", "amorphous Si₃N₄ with 4.3 NH₂ and 4.3 NH per nm²"], "about": "Plane-wave PAW DFT on slabs in the DFT code, with no zero-point terms. Learned potentials proposed the packings, r²SCAN+rVV10 relaxed them, and any other method is a single point on those. Each energy is that of its own equation, and the full layer is by our own criterion. A lower packing may exist. This method's transition states missed our check against measurements: r²SCAN+rVV10 put 18 of 19, mostly of small molecules on silicon and metals, lower against the gas than experiments do, and was off by 0.38 eV on average (76% of their mean size, or 3.7 decades in a rate at 250 °C), and rev-vdW-DF2 by 0.30 eV (59%). A second check judged r²SCAN+rVV10's mean errors by pass marks that we fixed beforehand. Its measurements are mostly of small molecules, and its desorptions mostly of weakly bound ones, near 200 K. The 55 free-energy barriers to desorption from metals were 22% off, mostly too high, which passes, but is no better than guessing one value for all (rev-vdW-DF2 was 30% off, mostly too low, and misses). Without Au and Ag r²SCAN+rVV10's error is 32%, which would miss. The 31 on bare oxides and graphite were 18% off, which passes (rev-vdW-DF2 was 29% off, and misses). The 20 prefactors of desorption were 1.5 decades off, mostly too high, which only just passes, but is no better than guessing one value for all. The 16 free-energy barriers to a first reaction on metals were 26% off, mostly too low, which misses (rev-vdW-DF2 was 26% off, mostly too low, and misses). The 14 free-energy barriers to a layer's decomposition on metals were 51% off, mostly too high, which misses, and is no better than guessing one value for all (rev-vdW-DF2 was 50% off, and misses). The worst was four times too high, in a perfect layer that left its fragments no free site, and 3 more layers gave no value. The 10 chances that a precursor reacts at a collision were 4.2 decades off, too high in 8, which misses, and is no better than guessing one value for all (rev-vdW-DF2 was 4.0 decades off, too high in 8, and misses). About half of those references are our estimates from the dose that saturates a face, whereas the calculation is for its best site. The 12 chances that H₂ or CH₄ reacts at a collision with a metal were 1.6 decades off, too high in 12, which passes (rev-vdW-DF2 was 1.0 decades off, too high in 10, and passes). The 43 full layers' densities were 27% off, which misses. On metals the outcome was right for 42 of 43 molecules that react on heating, and 18 of 27 that leave whole, which misses. Another 5 of its slowest cases hadn't ended. No rate was checked for a precursor of Mo, Ru or Hf, on a native oxide, or for any precursor on a layer. These are calculated steps on ideal slabs, and no forecast of whether or where a film grows, even where the methods agree. A rule that we built on such steps called 22 of 50 published cases of selective deposition rightly (44%), where always saying “no selectivity” gets 25."}, {"for": ["bare Cu(111)", "bare Mo(110)", "bare TiN(100)", "bare W(110)"], "about": "Plane-wave PAW DFT on slabs in the DFT code, with no zero-point terms. Learned potentials proposed the packings, r²SCAN+rVV10 relaxed them, and any other method is a single point on those. Each energy is that of its own equation, and the full layer is by our own criterion. A lower packing may exist. This method's transition states missed our check against measurements: r²SCAN+rVV10 put 18 of 19, mostly of small molecules on silicon and metals, lower against the gas than experiments do, and was off by 0.38 eV on average (76% of their mean size, or 3.7 decades in a rate at 250 °C), and rev-vdW-DF2 by 0.30 eV (59%). A second check judged r²SCAN+rVV10's mean errors by pass marks that we fixed beforehand. Its measurements are mostly of small molecules, and its desorptions mostly of weakly bound ones, near 200 K. The 55 free-energy barriers to desorption from metals were 22% off, mostly too high, which passes, but is no better than guessing one value for all (rev-vdW-DF2 was 30% off, mostly too low, and misses). Without Au and Ag r²SCAN+rVV10's error is 32%, which would miss. The 31 on bare oxides and graphite were 18% off, which passes (rev-vdW-DF2 was 29% off, and misses). The 20 prefactors of desorption were 1.5 decades off, mostly too high, which only just passes, but is no better than guessing one value for all. The 16 free-energy barriers to a first reaction on metals were 26% off, mostly too low, which misses (rev-vdW-DF2 was 26% off, mostly too low, and misses). The 14 free-energy barriers to a layer's decomposition on metals were 51% off, mostly too high, which misses, and is no better than guessing one value for all (rev-vdW-DF2 was 50% off, and misses). The worst was four times too high, in a perfect layer that left its fragments no free site, and 3 more layers gave no value. The 10 chances that a precursor reacts at a collision were 4.2 decades off, too high in 8, which misses, and is no better than guessing one value for all (rev-vdW-DF2 was 4.0 decades off, too high in 8, and misses). About half of those references are our estimates from the dose that saturates a face, whereas the calculation is for its best site. The 12 chances that H₂ or CH₄ reacts at a collision with a metal were 1.6 decades off, too high in 12, which passes (rev-vdW-DF2 was 1.0 decades off, too high in 10, and passes). The 43 full layers' densities were 27% off, which misses. On metals the outcome was right for 42 of 43 molecules that react on heating, and 18 of 27 that leave whole, which misses. Another 5 of its slowest cases hadn't ended. No rate was checked for a precursor of Mo, Ru or Hf, on a native oxide, or for any precursor on a layer. The agreement is also counted without RPBE, for lack of a dispersion term. These are calculated steps on ideal slabs, and no forecast of whether or where a film grows, even where the methods agree. A rule that we built on such steps called 22 of 50 published cases of selective deposition rightly (44%), where always saying “no selectivity” gets 25."}], "members": [{"member": "amorphous Al₂O₃ with 7.2 OH per nm²", "note": "pyrrole + OH* → C₄H₄N* + H₂O, up to 2.7 per nm². Its own record lists a doubt.", "r²SCAN+rVV10": 0.09, "rev-vdW-DF2": 0.14, "optB88-vdW": 0.05, "HSE06-D3(BJ)": -0.05, "ωB97M-V": -0.01}, {"member": "amorphous HfO₂ with 6.7 OH per nm²", "note": "pyrrole + OH* → C₄H₄N* + H₂O, up to 3.3 per nm². Its own record lists a doubt.", "r²SCAN+rVV10": 0.16, "rev-vdW-DF2": 0.25, "optB88-vdW": 0.17, "HSE06-D3(BJ)": 0.02, "ωB97M-V": 0.13}, {"member": "amorphous SiO₂ with 4.1 OH per nm²", "note": "pyrrole + OH* → C₄H₄N* + H₂O, up to 2.8 per nm². Its own record lists a doubt.", "r²SCAN+rVV10": 0.33, "rev-vdW-DF2": 0.31, "optB88-vdW": 0.23, "HSE06-D3(BJ)": 0.24, "ωB97M-V": 0.29}, {"member": "amorphous Si₃N₄ with 4.3 NH₂ and 4.3 NH per nm²", "note": "pyrrole → C₄H₄N* + H*, up to 1.7 per nm². Each opens a bond of the face's. Its own record lists a doubt.", "r²SCAN+rVV10": -2.04, "rev-vdW-DF2": -1.89, "optB88-vdW": -2.06, "HSE06-D3(BJ)": -1.98, "ωB97M-V": -2.02}, {"member": "bare Cu(111)", "note": "pyrrole → C₄H₄N* + ½ H₂ (scission of its N–H bond), up to 4.0 per nm². Its own record lists a doubt.", "r²SCAN+rVV10": -0.52, "rev-vdW-DF2": -0.14, "optB88-vdW": -0.16, "RPBE": 1.03}, {"member": "bare Mo(110)", "note": "pyrrole → C₄H₄N* + ½ H₂ (scission of its N–H bond), up to 4.6 per nm². Its own record lists a doubt.", "r²SCAN+rVV10": -2.15, "rev-vdW-DF2": -1.95, "optB88-vdW": -1.84, "RPBE": -0.65}, {"member": "bare TiN(100)", "note": "pyrrole → C₄H₄N* + ½ H₂ (scission of its N–H bond at the face's N), up to 3.9 per nm².", "r²SCAN+rVV10": -1.28, "rev-vdW-DF2": -1.03, "optB88-vdW": -1.18, "RPBE": -0.07}, {"member": "bare W(110)", "note": "pyrrole → C₄H₄N* + ½ H₂ (scission of one of its C–H bonds), up to 4.7 per nm². Its own record lists a doubt.", "r²SCAN+rVV10": -2.07, "rev-vdW-DF2": -1.82, "optB88-vdW": -1.7, "RPBE": -0.54}], "agreement": {"margin": 0.03, "all methods but RPBE": {"on_each_member's_sign": {"agree": 6, "disagree": 1, "too_close_to_tell": 1}, "on_each_pair's_order": {"agree": 26, "disagree": 1, "too_close_to_tell": 1}}, "all methods": {"on_each_member's_sign": {"agree": 5, "disagree": 2, "too_close_to_tell": 1}, "on_each_pair's_order": {"agree": 26, "disagree": 1, "too_close_to_tell": 1}}, "rev-vdW-DF2 against r²SCAN+rVV10": {"on_each_member's_sign": {"agree": 8, "disagree": 0}, "on_each_pair's_order": {"agree": 27, "disagree": 0, "too_close_to_tell": 1}, "mean_difference": 0.169, "mean_absolute_difference_as_percent_of_the_mean_size": 16.1, "mean_absolute_difference_in_changes_between_members_as_percent_of_their_mean_size": 12.1}, "optB88-vdW against r²SCAN+rVV10": {"on_each_member's_sign": {"agree": 8, "disagree": 0}, "on_each_pair's_order": {"agree": 26, "disagree": 1, "too_close_to_tell": 1}, "mean_difference": 0.124, "mean_absolute_difference_as_percent_of_the_mean_size": 15.2, "mean_absolute_difference_in_changes_between_members_as_percent_of_their_mean_size": 17.9}, "HSE06-D3(BJ) against r²SCAN+rVV10": {"on_each_member's_sign": {"agree": 2, "disagree": 1, "too_close_to_tell": 1}, "on_each_pair's_order": {"agree": 6, "disagree": 0}, "mean_difference": -0.0775, "mean_absolute_difference_as_percent_of_the_mean_size": 16.4, "mean_absolute_difference_in_changes_between_members_as_percent_of_their_mean_size": 9.1}, "ωB97M-V against r²SCAN+rVV10": {"on_each_member's_sign": {"agree": 3, "disagree": 0, "too_close_to_tell": 1}, "on_each_pair's_order": {"agree": 6, "disagree": 0}, "mean_difference": -0.0375, "mean_absolute_difference_as_percent_of_the_mean_size": 7.3, "mean_absolute_difference_in_changes_between_members_as_percent_of_their_mean_size": 5.2}, "RPBE against r²SCAN+rVV10": {"on_each_member's_sign": {"agree": 3, "disagree": 1}, "on_each_pair's_order": {"agree": 6, "disagree": 0}, "mean_difference": 1.45, "mean_absolute_difference_as_percent_of_the_mean_size": 96.2, "mean_absolute_difference_in_changes_between_members_as_percent_of_their_mean_size": 18.5}}}, {"quantity": "the mean energy of adding a molecule, up to the full layer, in eV", "methods_and_checks": [{"for": ["amorphous Al₂O₃ with 7.2 OH per nm²", "amorphous HfO₂ with 6.7 OH per nm²", "amorphous SiO₂ with 4.1 OH per nm²", "amorphous Si₃N₄ with 4.3 NH₂ and 4.3 NH per nm²"], "about": "Plane-wave PAW DFT on slabs in the DFT code, with no zero-point terms. Learned potentials proposed the packings, r²SCAN+rVV10 relaxed them, and any other method is a single point on those. Each energy is that of its own equation, and the full layer is by our own criterion. A lower packing may exist. This method's transition states missed our check against measurements: r²SCAN+rVV10 put 18 of 19, mostly of small molecules on silicon and metals, lower against the gas than experiments do, and was off by 0.38 eV on average (76% of their mean size, or 3.7 decades in a rate at 250 °C), and rev-vdW-DF2 by 0.30 eV (59%). A second check judged r²SCAN+rVV10's mean errors by pass marks that we fixed beforehand. Its measurements are mostly of small molecules, and its desorptions mostly of weakly bound ones, near 200 K. The 55 free-energy barriers to desorption from metals were 22% off, mostly too high, which passes, but is no better than guessing one value for all (rev-vdW-DF2 was 30% off, mostly too low, and misses). Without Au and Ag r²SCAN+rVV10's error is 32%, which would miss. The 31 on bare oxides and graphite were 18% off, which passes (rev-vdW-DF2 was 29% off, and misses). The 20 prefactors of desorption were 1.5 decades off, mostly too high, which only just passes, but is no better than guessing one value for all. The 16 free-energy barriers to a first reaction on metals were 26% off, mostly too low, which misses (rev-vdW-DF2 was 26% off, mostly too low, and misses). The 14 free-energy barriers to a layer's decomposition on metals were 51% off, mostly too high, which misses, and is no better than guessing one value for all (rev-vdW-DF2 was 50% off, and misses). The worst was four times too high, in a perfect layer that left its fragments no free site, and 3 more layers gave no value. The 10 chances that a precursor reacts at a collision were 4.2 decades off, too high in 8, which misses, and is no better than guessing one value for all (rev-vdW-DF2 was 4.0 decades off, too high in 8, and misses). About half of those references are our estimates from the dose that saturates a face, whereas the calculation is for its best site. The 12 chances that H₂ or CH₄ reacts at a collision with a metal were 1.6 decades off, too high in 12, which passes (rev-vdW-DF2 was 1.0 decades off, too high in 10, and passes). The 43 full layers' densities were 27% off, which misses. On metals the outcome was right for 42 of 43 molecules that react on heating, and 18 of 27 that leave whole, which misses. Another 5 of its slowest cases hadn't ended. No rate was checked for a precursor of Mo, Ru or Hf, on a native oxide, or for any precursor on a layer. These are calculated steps on ideal slabs, and no forecast of whether or where a film grows, even where the methods agree. A rule that we built on such steps called 22 of 50 published cases of selective deposition rightly (44%), where always saying “no selectivity” gets 25."}, {"for": ["bare Cu(111)", "bare Mo(110)", "bare TiN(100)", "bare W(110)"], "about": "Plane-wave PAW DFT on slabs in the DFT code, with no zero-point terms. Learned potentials proposed the packings, r²SCAN+rVV10 relaxed them, and any other method is a single point on those. Each energy is that of its own equation, and the full layer is by our own criterion. A lower packing may exist. This method's transition states missed our check against measurements: r²SCAN+rVV10 put 18 of 19, mostly of small molecules on silicon and metals, lower against the gas than experiments do, and was off by 0.38 eV on average (76% of their mean size, or 3.7 decades in a rate at 250 °C), and rev-vdW-DF2 by 0.30 eV (59%). A second check judged r²SCAN+rVV10's mean errors by pass marks that we fixed beforehand. Its measurements are mostly of small molecules, and its desorptions mostly of weakly bound ones, near 200 K. The 55 free-energy barriers to desorption from metals were 22% off, mostly too high, which passes, but is no better than guessing one value for all (rev-vdW-DF2 was 30% off, mostly too low, and misses). Without Au and Ag r²SCAN+rVV10's error is 32%, which would miss. The 31 on bare oxides and graphite were 18% off, which passes (rev-vdW-DF2 was 29% off, and misses). The 20 prefactors of desorption were 1.5 decades off, mostly too high, which only just passes, but is no better than guessing one value for all. The 16 free-energy barriers to a first reaction on metals were 26% off, mostly too low, which misses (rev-vdW-DF2 was 26% off, mostly too low, and misses). The 14 free-energy barriers to a layer's decomposition on metals were 51% off, mostly too high, which misses, and is no better than guessing one value for all (rev-vdW-DF2 was 50% off, and misses). The worst was four times too high, in a perfect layer that left its fragments no free site, and 3 more layers gave no value. The 10 chances that a precursor reacts at a collision were 4.2 decades off, too high in 8, which misses, and is no better than guessing one value for all (rev-vdW-DF2 was 4.0 decades off, too high in 8, and misses). About half of those references are our estimates from the dose that saturates a face, whereas the calculation is for its best site. The 12 chances that H₂ or CH₄ reacts at a collision with a metal were 1.6 decades off, too high in 12, which passes (rev-vdW-DF2 was 1.0 decades off, too high in 10, and passes). The 43 full layers' densities were 27% off, which misses. On metals the outcome was right for 42 of 43 molecules that react on heating, and 18 of 27 that leave whole, which misses. Another 5 of its slowest cases hadn't ended. No rate was checked for a precursor of Mo, Ru or Hf, on a native oxide, or for any precursor on a layer. The agreement is also counted without RPBE, for lack of a dispersion term. These are calculated steps on ideal slabs, and no forecast of whether or where a film grows, even where the methods agree. A rule that we built on such steps called 22 of 50 published cases of selective deposition rightly (44%), where always saying “no selectivity” gets 25."}], "members": [{"member": "amorphous Al₂O₃ with 7.2 OH per nm²", "note": "pyrrole + OH* → C₄H₄N* + H₂O, up to 2.7 per nm². Its own record lists a doubt.", "r²SCAN+rVV10": 0.18, "rev-vdW-DF2": 0.21, "optB88-vdW": 0.12, "HSE06-D3(BJ)": 0.04, "ωB97M-V": 0.1}, {"member": "amorphous HfO₂ with 6.7 OH per nm²", "note": "pyrrole + OH* → C₄H₄N* + H₂O, up to 3.3 per nm². Its own record lists a doubt.", "r²SCAN+rVV10": 0.45, "rev-vdW-DF2": 0.49, "optB88-vdW": 0.4, "HSE06-D3(BJ)": 0.34, "ωB97M-V": 0.4}, {"member": "amorphous SiO₂ with 4.1 OH per nm²", "note": "pyrrole + OH* → C₄H₄N* + H₂O, up to 2.8 per nm². Its own record lists a doubt.", "r²SCAN+rVV10": 0.54, "rev-vdW-DF2": 0.51, "optB88-vdW": 0.41, "HSE06-D3(BJ)": 0.45, "ωB97M-V": 0.45}, {"member": "amorphous Si₃N₄ with 4.3 NH₂ and 4.3 NH per nm²", "note": "pyrrole → C₄H₄N* + H*, up to 1.7 per nm². Each opens a bond of the face's. Its own record lists a doubt.", "r²SCAN+rVV10": -1.58, "rev-vdW-DF2": -1.44, "optB88-vdW": -1.6, "HSE06-D3(BJ)": -1.55, "ωB97M-V": -1.6}, {"member": "bare Cu(111)", "note": "pyrrole → C₄H₄N* + ½ H₂ (scission of its N–H bond), up to 4.0 per nm². Its own record lists a doubt.", "r²SCAN+rVV10": -0.37, "rev-vdW-DF2": -0.08, "optB88-vdW": -0.16, "RPBE": 1.13}, {"member": "bare Mo(110)", "note": "pyrrole → C₄H₄N* + ½ H₂ (scission of its N–H bond), up to 4.6 per nm². Its own record lists a doubt.", "r²SCAN+rVV10": -1.54, "rev-vdW-DF2": -1.37, "optB88-vdW": -1.36, "RPBE": 0.03}, {"member": "bare TiN(100)", "note": "pyrrole → C₄H₄N* + ½ H₂ (scission of its N–H bond at the face's N), up to 3.9 per nm².", "r²SCAN+rVV10": -1.14, "rev-vdW-DF2": -0.91, "optB88-vdW": -1.1, "RPBE": 0.12}, {"member": "bare W(110)", "note": "pyrrole → C₄H₄N* + ½ H₂ (scission of one of its C–H bonds), up to 4.7 per nm². Its own record lists a doubt.", "r²SCAN+rVV10": -1.37, "rev-vdW-DF2": -1.17, "optB88-vdW": -1.11, "RPBE": 0.16}], "agreement": {"margin": 0.03, "all methods but RPBE": {"on_each_member's_sign": {"agree": 8, "disagree": 0}, "on_each_pair's_order": {"agree": 26, "disagree": 0, "too_close_to_tell": 2}}, "all methods": {"on_each_member's_sign": {"agree": 4, "disagree": 3, "too_close_to_tell": 1}, "on_each_pair's_order": {"agree": 26, "disagree": 1, "too_close_to_tell": 1}}, "rev-vdW-DF2 against r²SCAN+rVV10": {"on_each_member's_sign": {"agree": 8, "disagree": 0}, "on_each_pair's_order": {"agree": 27, "disagree": 0, "too_close_to_tell": 1}, "mean_difference": 0.134, "mean_absolute_difference_as_percent_of_the_mean_size": 15.8, "mean_absolute_difference_in_changes_between_members_as_percent_of_their_mean_size": 12.4}, "optB88-vdW against r²SCAN+rVV10": {"on_each_member's_sign": {"agree": 8, "disagree": 0}, "on_each_pair's_order": {"agree": 26, "disagree": 0, "too_close_to_tell": 2}, "mean_difference": 0.0537, "mean_absolute_difference_as_percent_of_the_mean_size": 13.2, "mean_absolute_difference_in_changes_between_members_as_percent_of_their_mean_size": 16.0}, "HSE06-D3(BJ) against r²SCAN+rVV10": {"on_each_member's_sign": {"agree": 4, "disagree": 0}, "on_each_pair's_order": {"agree": 6, "disagree": 0}, "mean_difference": -0.0775, "mean_absolute_difference_as_percent_of_the_mean_size": 13.5, "mean_absolute_difference_in_changes_between_members_as_percent_of_their_mean_size": 8.0}, "ωB97M-V against r²SCAN+rVV10": {"on_each_member's_sign": {"agree": 4, "disagree": 0}, "on_each_pair's_order": {"agree": 6, "disagree": 0}, "mean_difference": -0.06, "mean_absolute_difference_as_percent_of_the_mean_size": 8.7, "mean_absolute_difference_in_changes_between_members_as_percent_of_their_mean_size": 3.6}, "RPBE against r²SCAN+rVV10": {"on_each_member's_sign": {"agree": 0, "disagree": 3, "too_close_to_tell": 1}, "on_each_pair's_order": {"agree": 5, "disagree": 1}, "mean_difference": 1.46, "mean_absolute_difference_as_percent_of_the_mean_size": 132.6, "mean_absolute_difference_in_changes_between_members_as_percent_of_their_mean_size": 25.7}}}]}